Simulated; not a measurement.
{"formula": "Ni2SiO4", "space_group": "Pnma", "property": "shifts of the vibrations at Γ with pressure", "method": {"name": "harmonic modes at Γ, from force constants by displacements in r²SCAN+U, in cells with 2% less and more volume, with the shape and atoms relaxed, in the same magnetic order", "program": "The DFT code, with our own scripts for the modes and their slopes", "known_error": "We haven't tested a magnet's slopes against measurement, but in 14 insulators without moments, half of 62 measured slopes, all under 10 cm⁻¹ per GPa, were met within 0.4."}, "notes": ["A Grüneisen parameter is −d ln ν/d ln V, and a slope is that times the frequency over the bulk modulus, both at zero pressure and 0 K.", "In our tests, two codes' Grüneisen parameters differed by up to 0.15 for lines above 170 cm⁻¹, and mostly by up to 0.4 for those from 90 to 150, and none under 90 was compared. For a line near 90 cm⁻¹ that pressure softens fast, they were −5.9 and −4.4.", "Polar modes are taken at their transverse frequencies.", "The magnetic order lowers the symmetry, and so splits some lines. Their means are given.", "The remaining notes are on the crystal's structure and ground state.", "In our tests on oxides of divalent Mn or Ni, the gap in r²SCAN with a U was mostly too narrow, by up to 1.8 eV.", "r²SCAN+U can choose the wrong magnetic order, or give one to a crystal that really has none."], "values": {"highest_mode_slope_cm-1_per_GPa": 4.9, "highest_mode_gruneisen_parameter": 0.81, "least_gruneisen_parameter_of_modes_from_50_cm-1": 0.2, "modes": [{"frequency_cm-1": 97, "symmetry": "Au", "allowed_in": "neither Raman nor infrared", "gruneisen_parameter": 1.4, "slope_cm-1_per_GPa": 0.9, "kinetic_energy_and_motion": "Ni 58%, O 29%"}, {"frequency_cm-1": 121, "symmetry": "B3u", "allowed_in": "infrared", "gruneisen_parameter": 1.6, "slope_cm-1_per_GPa": 1.2, "kinetic_energy_and_motion": "Ni 56%, O 29%, Si 16%"}, {"frequency_cm-1": 138, "symmetry": "B3g", "allowed_in": "Raman", "gruneisen_parameter": 0.7, "slope_cm-1_per_GPa": 0.6, "kinetic_energy_and_motion": "Ni 74%, O 20%"}, {"frequency_cm-1": 145, "symmetry": "Ag", "allowed_in": "Raman", "gruneisen_parameter": 1.3, "slope_cm-1_per_GPa": 1.2, "kinetic_energy_and_motion": "Ni 75%, O 19%"}, {"frequency_cm-1": 159, "symmetry": "B2u", "allowed_in": "infrared", "gruneisen_parameter": 0.3, "slope_cm-1_per_GPa": 0.3, "kinetic_energy_and_motion": "Ni 88%"}, {"frequency_cm-1": 160, "symmetry": "Au", "allowed_in": "neither Raman nor infrared", "gruneisen_parameter": 0.2, "slope_cm-1_per_GPa": 0.2, "kinetic_energy_and_motion": "Ni 75%, O 20%"}, {"frequency_cm-1": 173, "symmetry": "B1u", "allowed_in": "infrared", "gruneisen_parameter": 1.62, "slope_cm-1_per_GPa": 1.8, "kinetic_energy_and_motion": "Ni 79%, O 17%"}, {"frequency_cm-1": 181, "symmetry": "B1g", "allowed_in": "Raman", "gruneisen_parameter": 2.39, "slope_cm-1_per_GPa": 2.7, "kinetic_energy_and_motion": "Ni 67%, O 21%"}, {"frequency_cm-1": 184, "symmetry": "Au", "allowed_in": "neither Raman nor infrared", "gruneisen_parameter": 1.25, "slope_cm-1_per_GPa": 1.4, "kinetic_energy_and_motion": "Ni 85%"}, {"frequency_cm-1": 186, "symmetry": "B2g", "allowed_in": "Raman", "gruneisen_parameter": 1.37, "slope_cm-1_per_GPa": 1.6, "kinetic_energy_and_motion": "Ni 81%"}, {"frequency_cm-1": 195, "symmetry": "Ag", "allowed_in": "Raman", "gruneisen_parameter": 1.14, "slope_cm-1_per_GPa": 1.4, "kinetic_energy_and_motion": "Ni 70%, O 16%"}, {"frequency_cm-1": 197, "symmetry": "B2u", "allowed_in": "infrared", "gruneisen_parameter": 1.26, "slope_cm-1_per_GPa": 1.6, "kinetic_energy_and_motion": "Ni 95%"}, {"frequency_cm-1": 199, "symmetry": "B1u", "allowed_in": "infrared", "gruneisen_parameter": 1.23, "slope_cm-1_per_GPa": 1.5, "kinetic_energy_and_motion": "Ni 91%"}, {"frequency_cm-1": 203, "symmetry": "B3u", "allowed_in": "infrared", "gruneisen_parameter": 1.61, "slope_cm-1_per_GPa": 2.0, "kinetic_energy_and_motion": "Ni 93%"}, {"frequency_cm-1": 209, "symmetry": "B1u", "allowed_in": "infrared", "gruneisen_parameter": 1.53, "slope_cm-1_per_GPa": 2.0, "kinetic_energy_and_motion": "Ni 91%"}, {"frequency_cm-1": 219, "symmetry": "B2u", "allowed_in": "infrared", "gruneisen_parameter": 1.3, "slope_cm-1_per_GPa": 1.8, "kinetic_energy_and_motion": "Ni 86%"}, {"frequency_cm-1": 220, "symmetry": "B2g", "allowed_in": "Raman", "gruneisen_parameter": 1.56, "slope_cm-1_per_GPa": 2.1, "kinetic_energy_and_motion": "Ni 53%, O 32%"}, {"frequency_cm-1": 223, "symmetry": "Au", "allowed_in": "neither Raman nor infrared", "gruneisen_parameter": 1.74, "slope_cm-1_per_GPa": 2.4, "kinetic_energy_and_motion": "Ni 94%"}, {"frequency_cm-1": 230, "symmetry": "B3u", "allowed_in": "infrared", "gruneisen_parameter": 0.97, "slope_cm-1_per_GPa": 1.4, "kinetic_energy_and_motion": "Ni 86%"}, {"frequency_cm-1": 255, "symmetry": "B1u", "allowed_in": "infrared", "gruneisen_parameter": 1.05, "slope_cm-1_per_GPa": 1.7, "kinetic_energy_and_motion": "Ni 57%, Si 22%, O 21%"}, {"frequency_cm-1": 255, "symmetry": "B3g", "allowed_in": "Raman", "gruneisen_parameter": 1.97, "slope_cm-1_per_GPa": 3.1, "kinetic_energy_and_motion": "O 91%; turns SiO₄ groups"}, {"frequency_cm-1": 272, "symmetry": "B1g", "allowed_in": "Raman", "gruneisen_parameter": 1.89, "slope_cm-1_per_GPa": 3.2, "kinetic_energy_and_motion": "O 78%, Ni 21%; turns SiO₄ groups"}, {"frequency_cm-1": 276, "symmetry": "Ag", "allowed_in": "Raman", "gruneisen_parameter": 1.77, "slope_cm-1_per_GPa": 3.0, "kinetic_energy_and_motion": "O 45%, Si 28%, Ni 26%; shifts SiO₄ groups"}, {"frequency_cm-1": 280, "symmetry": "B3u", "allowed_in": "infrared", "gruneisen_parameter": 1.41, "slope_cm-1_per_GPa": 2.5, "kinetic_energy_and_motion": "Ni 88%"}, {"frequency_cm-1": 293, "symmetry": "B2g", "allowed_in": "Raman", "gruneisen_parameter": 1.09, "slope_cm-1_per_GPa": 2.0, "kinetic_energy_and_motion": "Ni 41%, Si 31%, O 27%"}, {"frequency_cm-1": 299, "symmetry": "B1g", "allowed_in": "Raman", "gruneisen_parameter": 1.23, "slope_cm-1_per_GPa": 2.3, "kinetic_energy_and_motion": "O 60%, Si 33%; shifts SiO₄ groups"}, {"frequency_cm-1": 300, "symmetry": "Ag", "allowed_in": "Raman", "gruneisen_parameter": 1.6, "slope_cm-1_per_GPa": 3.0, "kinetic_energy_and_motion": "O 54%, Si 27%, Ni 20%; shifts SiO₄ groups"}, {"frequency_cm-1": 304, "symmetry": "B3g", "allowed_in": "Raman", "gruneisen_parameter": 1.9, "slope_cm-1_per_GPa": 3.6, "kinetic_energy_and_motion": "O 44%, Si 38%, Ni 18%; shifts SiO₄ groups"}, {"frequency_cm-1": 310, "symmetry": "B2u", "allowed_in": "infrared", "gruneisen_parameter": 2.37, "slope_cm-1_per_GPa": 4.6, "kinetic_energy_and_motion": "O 69%, Ni 27%; turns SiO₄ groups"}, {"frequency_cm-1": 311, "symmetry": "Au", "allowed_in": "neither Raman nor infrared", "gruneisen_parameter": 2.01, "slope_cm-1_per_GPa": 3.9, "kinetic_energy_and_motion": "O 61%, Ni 37%; stretches Ni–O"}, {"frequency_cm-1": 312, "symmetry": "B2g", "allowed_in": "Raman", "gruneisen_parameter": 1.37, "slope_cm-1_per_GPa": 2.7, "kinetic_energy_and_motion": "O 57%, Si 30%; shifts SiO₄ groups"}, {"frequency_cm-1": 314, "symmetry": "B3u", "allowed_in": "infrared", "gruneisen_parameter": 2.09, "slope_cm-1_per_GPa": 4.1, "kinetic_energy_and_motion": "Ni 52%, O 34%; stretches Ni–O"}, {"frequency_cm-1": 332, "symmetry": "B1u", "allowed_in": "infrared", "gruneisen_parameter": 1.43, "slope_cm-1_per_GPa": 3.0, "kinetic_energy_and_motion": "Ni 49%, O 32%, Si 19%"}, {"frequency_cm-1": 340, "symmetry": "B2u", "allowed_in": "infrared", "gruneisen_parameter": 1.35, "slope_cm-1_per_GPa": 2.9, "kinetic_energy_and_motion": "O 48%, Ni 36%, Si 16%"}, {"frequency_cm-1": 346, "symmetry": "Ag", "allowed_in": "Raman", "gruneisen_parameter": 1.54, "slope_cm-1_per_GPa": 3.3, "kinetic_energy_and_motion": "O 95%; turns SiO₄ groups"}, {"frequency_cm-1": 348, "symmetry": "Au", "allowed_in": "neither Raman nor infrared", "gruneisen_parameter": 1.45, "slope_cm-1_per_GPa": 3.1, "kinetic_energy_and_motion": "O 51%, Ni 35%; stretches Ni–O"}, {"frequency_cm-1": 361, "symmetry": "B2g", "allowed_in": "Raman", "gruneisen_parameter": 1.59, "slope_cm-1_per_GPa": 3.6, "kinetic_energy_and_motion": "O 99%; turns SiO₄ groups"}, {"frequency_cm-1": 362, "symmetry": "B1g", "allowed_in": "Raman", "gruneisen_parameter": 1.45, "slope_cm-1_per_GPa": 3.3, "kinetic_energy_and_motion": "O 97%; turns SiO₄ groups"}, {"frequency_cm-1": 366, "symmetry": "B3u", "allowed_in": "infrared", "gruneisen_parameter": 1.53, "slope_cm-1_per_GPa": 3.5, "kinetic_energy_and_motion": "Ni 53%, O 38%; stretches Ni–O"}, {"frequency_cm-1": 368, "symmetry": "B1u", "allowed_in": "infrared", "gruneisen_parameter": 1.46, "slope_cm-1_per_GPa": 3.4, "kinetic_energy_and_motion": "Ni 57%, O 28%, Si 15%; stretches Ni–O"}, {"frequency_cm-1": 368, "symmetry": "B3g", "allowed_in": "Raman", "gruneisen_parameter": 1.2, "slope_cm-1_per_GPa": 2.8, "kinetic_energy_and_motion": "O 100%; turns SiO₄ groups"}, {"frequency_cm-1": 377, "symmetry": "Au", "allowed_in": "neither Raman nor infrared", "gruneisen_parameter": 1.97, "slope_cm-1_per_GPa": 4.6, "kinetic_energy_and_motion": "O 93%; turns SiO₄ groups"}, {"frequency_cm-1": 381, "symmetry": "B1u", "allowed_in": "infrared", "gruneisen_parameter": 1.72, "slope_cm-1_per_GPa": 4.1, "kinetic_energy_and_motion": "O 92%; turns SiO₄ groups"}, {"frequency_cm-1": 394, "symmetry": "B3u", "allowed_in": "infrared", "gruneisen_parameter": 1.51, "slope_cm-1_per_GPa": 3.7, "kinetic_energy_and_motion": "O 93%; turns SiO₄ groups"}, {"frequency_cm-1": 404, "symmetry": "B2u", "allowed_in": "infrared", "gruneisen_parameter": 1.82, "slope_cm-1_per_GPa": 4.6, "kinetic_energy_and_motion": "O 95%; turns SiO₄ groups"}, {"frequency_cm-1": 420, "symmetry": "B1g", "allowed_in": "Raman", "gruneisen_parameter": 1.31, "slope_cm-1_per_GPa": 3.4, "kinetic_energy_and_motion": "O 99%; bends SiO₄ groups"}, {"frequency_cm-1": 420, "symmetry": "Ag", "allowed_in": "Raman", "gruneisen_parameter": 1.8, "slope_cm-1_per_GPa": 4.7, "kinetic_energy_and_motion": "O 91%; bends SiO₄ groups"}, {"frequency_cm-1": 425, "symmetry": "B2g", "allowed_in": "Raman", "gruneisen_parameter": 1.56, "slope_cm-1_per_GPa": 4.1, "kinetic_energy_and_motion": "O 95%; bends SiO₄ groups"}, {"frequency_cm-1": 442, "symmetry": "B3g", "allowed_in": "Raman", "gruneisen_parameter": 1.47, "slope_cm-1_per_GPa": 4.1, "kinetic_energy_and_motion": "O 98%; bends SiO₄ groups"}, {"frequency_cm-1": 463, "symmetry": "Au", "allowed_in": "neither Raman nor infrared", "gruneisen_parameter": 0.86, "slope_cm-1_per_GPa": 2.5, "kinetic_energy_and_motion": "O 91%; bends SiO₄ groups"}, {"frequency_cm-1": 465, "symmetry": "B2u", "allowed_in": "infrared", "gruneisen_parameter": 1.17, "slope_cm-1_per_GPa": 3.4, "kinetic_energy_and_motion": "O 94%; bends SiO₄ groups"}, {"frequency_cm-1": 470, "symmetry": "B1u", "allowed_in": "infrared", "gruneisen_parameter": 1.42, "slope_cm-1_per_GPa": 4.2, "kinetic_energy_and_motion": "O 90%; bends SiO₄ groups"}, {"frequency_cm-1": 472, "symmetry": "B2u", "allowed_in": "infrared", "gruneisen_parameter": 0.5, "slope_cm-1_per_GPa": 1.5, "kinetic_energy_and_motion": "O 78%, Si 18%; bends SiO₄ groups"}, {"frequency_cm-1": 473, "symmetry": "Au", "allowed_in": "neither Raman nor infrared", "gruneisen_parameter": 0.73, "slope_cm-1_per_GPa": 2.2, "kinetic_energy_and_motion": "O 81%, Si 16%; bends SiO₄ groups"}, {"frequency_cm-1": 483, "symmetry": "B3u", "allowed_in": "infrared", "gruneisen_parameter": 0.59, "slope_cm-1_per_GPa": 1.8, "kinetic_energy_and_motion": "O 83%; bends SiO₄ groups"}, {"frequency_cm-1": 505, "symmetry": "B3u", "allowed_in": "infrared", "gruneisen_parameter": 1.2, "slope_cm-1_per_GPa": 3.8, "kinetic_energy_and_motion": "O 83%; bends SiO₄ groups"}, {"frequency_cm-1": 512, "symmetry": "B1u", "allowed_in": "infrared", "gruneisen_parameter": 0.69, "slope_cm-1_per_GPa": 2.2, "kinetic_energy_and_motion": "O 91%; bends SiO₄ groups"}, {"frequency_cm-1": 518, "symmetry": "Ag", "allowed_in": "Raman", "gruneisen_parameter": 0.52, "slope_cm-1_per_GPa": 1.7, "kinetic_energy_and_motion": "O 86%; bends SiO₄ groups"}, {"frequency_cm-1": 552, "symmetry": "B2g", "allowed_in": "Raman", "gruneisen_parameter": 0.69, "slope_cm-1_per_GPa": 2.4, "kinetic_energy_and_motion": "O 85%; bends SiO₄ groups"}, {"frequency_cm-1": 558, "symmetry": "B1u", "allowed_in": "infrared", "gruneisen_parameter": 0.7, "slope_cm-1_per_GPa": 2.4, "kinetic_energy_and_motion": "O 71%, Si 28%; bends SiO₄ groups"}, {"frequency_cm-1": 560, "symmetry": "B3g", "allowed_in": "Raman", "gruneisen_parameter": 0.54, "slope_cm-1_per_GPa": 1.9, "kinetic_energy_and_motion": "O 89%; bends SiO₄ groups"}, {"frequency_cm-1": 563, "symmetry": "B1g", "allowed_in": "Raman", "gruneisen_parameter": 0.57, "slope_cm-1_per_GPa": 2.0, "kinetic_energy_and_motion": "O 89%; bends SiO₄ groups"}, {"frequency_cm-1": 574, "symmetry": "B3u", "allowed_in": "infrared", "gruneisen_parameter": 0.77, "slope_cm-1_per_GPa": 2.8, "kinetic_energy_and_motion": "O 71%, Si 25%; bends SiO₄ groups"}, {"frequency_cm-1": 586, "symmetry": "Ag", "allowed_in": "Raman", "gruneisen_parameter": 0.79, "slope_cm-1_per_GPa": 2.9, "kinetic_energy_and_motion": "O 76%, Si 23%; bends SiO₄ groups"}, {"frequency_cm-1": 603, "symmetry": "B2g", "allowed_in": "Raman", "gruneisen_parameter": 0.83, "slope_cm-1_per_GPa": 3.1, "kinetic_energy_and_motion": "O 77%, Si 22%; bends SiO₄ groups"}, {"frequency_cm-1": 818, "symmetry": "Ag", "allowed_in": "Raman", "gruneisen_parameter": 0.64, "slope_cm-1_per_GPa": 3.3, "kinetic_energy_and_motion": "O 88%; stretches Si–O"}, {"frequency_cm-1": 821, "symmetry": "B1u", "allowed_in": "infrared", "gruneisen_parameter": 0.62, "slope_cm-1_per_GPa": 3.2, "kinetic_energy_and_motion": "O 99%; stretches Si–O symmetrically"}, {"frequency_cm-1": 822, "symmetry": "B3u", "allowed_in": "infrared", "gruneisen_parameter": 0.63, "slope_cm-1_per_GPa": 3.2, "kinetic_energy_and_motion": "O 96%; stretches Si–O symmetrically"}, {"frequency_cm-1": 824, "symmetry": "B2g", "allowed_in": "Raman", "gruneisen_parameter": 0.64, "slope_cm-1_per_GPa": 3.3, "kinetic_energy_and_motion": "O 89%; stretches Si–O"}, {"frequency_cm-1": 841, "symmetry": "Ag", "allowed_in": "Raman", "gruneisen_parameter": 0.6, "slope_cm-1_per_GPa": 3.2, "kinetic_energy_and_motion": "O 71%, Si 29%; stretches Si–O antisymmetrically"}, {"frequency_cm-1": 847, "symmetry": "B2g", "allowed_in": "Raman", "gruneisen_parameter": 0.61, "slope_cm-1_per_GPa": 3.2, "kinetic_energy_and_motion": "O 69%, Si 31%; stretches Si–O antisymmetrically"}, {"frequency_cm-1": 853, "symmetry": "B3u", "allowed_in": "infrared", "gruneisen_parameter": 0.62, "slope_cm-1_per_GPa": 3.3, "kinetic_energy_and_motion": "O 67%, Si 32%; stretches Si–O antisymmetrically"}, {"frequency_cm-1": 865, "symmetry": "B2u", "allowed_in": "infrared", "gruneisen_parameter": 0.6, "slope_cm-1_per_GPa": 3.3, "kinetic_energy_and_motion": "O 61%, Si 39%; stretches Si–O antisymmetrically"}, {"frequency_cm-1": 872, "symmetry": "B3g", "allowed_in": "Raman", "gruneisen_parameter": 0.59, "slope_cm-1_per_GPa": 3.2, "kinetic_energy_and_motion": "O 57%, Si 43%; stretches Si–O antisymmetrically"}, {"frequency_cm-1": 881, "symmetry": "Au", "allowed_in": "neither Raman nor infrared", "gruneisen_parameter": 0.56, "slope_cm-1_per_GPa": 3.1, "kinetic_energy_and_motion": "O 59%, Si 40%; stretches Si–O antisymmetrically"}, {"frequency_cm-1": 891, "symmetry": "B1g", "allowed_in": "Raman", "gruneisen_parameter": 0.55, "slope_cm-1_per_GPa": 3.0, "kinetic_energy_and_motion": "O 56%, Si 44%; stretches Si–O antisymmetrically"}, {"frequency_cm-1": 919, "symmetry": "B1u", "allowed_in": "infrared", "gruneisen_parameter": 0.56, "slope_cm-1_per_GPa": 3.2, "kinetic_energy_and_motion": "O 60%, Si 39%; stretches Si–O antisymmetrically"}, {"frequency_cm-1": 953, "symmetry": "B1u", "allowed_in": "infrared", "gruneisen_parameter": 0.82, "slope_cm-1_per_GPa": 4.9, "kinetic_energy_and_motion": "O 56%, Si 43%; stretches Si–O antisymmetrically"}, {"frequency_cm-1": 953, "symmetry": "Ag", "allowed_in": "Raman", "gruneisen_parameter": 0.84, "slope_cm-1_per_GPa": 5.0, "kinetic_energy_and_motion": "O 58%, Si 42%; stretches Si–O antisymmetrically"}, {"frequency_cm-1": 959, "symmetry": "B3u", "allowed_in": "infrared", "gruneisen_parameter": 0.81, "slope_cm-1_per_GPa": 4.9, "kinetic_energy_and_motion": "O 56%, Si 44%; stretches Si–O antisymmetrically"}, {"frequency_cm-1": 962, "symmetry": "B2g", "allowed_in": "Raman", "gruneisen_parameter": 0.81, "slope_cm-1_per_GPa": 4.9, "kinetic_energy_and_motion": "O 58%, Si 42%; stretches Si–O antisymmetrically"}], "bulk_modulus_GPa": 160, "percent_change_of_axes_for_1_percent_of_volume": {"a": 0.42, "b": 0.36, "c": 0.22}}, "measured": ["Measured: bulk modulus 165 GPa (olivine, single crystal, 298 K, adiabatic).", "Measured: bulk modulus 165 GPa (olivine, 300 K, Brillouin spectroscopy).", "Measured: bulk modulus 165.3 GPa (olivine, single crystal, 298 K, adiabatic, Hill average of single-crystal constants, Brillouin scattering)."], "structure": {"cell": {"a": 10.14, "b": 5.92, "c": 4.735}, "sites": [["Ni", "4a", 0, 0, 0], ["Ni", "4c", 0.2268, 0.25, 0.4928], ["Si", "4c", 0.4058, 0.25, 0.9267], ["O", "4c", 0.055, 0.25, 0.7171], ["O", "4c", 0.4065, 0.25, 0.2682], ["O", "8d", 0.163, 0.5301, 0.2744]], "relaxed_in": "r²SCAN+U (U = 2.4 eV on Ni)", "starting_structure": "a measured one from the Crystallography Open Database"}, "ground_state": {"method": "r²SCAN+U", "program": "dft", "energy_above_hull_meV_per_atom": 0, "magnetic_order": "antiferromagnetic"}, "notes_on_the_results": {"notes": ["A separate calculation of its harmonic spectrum, by frozen waves, found no imaginary mode at its own wavevectors."]}, "run_times": {"this_property": ["r²SCAN+U relaxation in a fixed cell, 6 runs (56 atoms, 72 k-points, spin-polarised): from 1.8 min (2 steps) to 3.3 min (4 steps) on 16 vCPUs (AMD EPYC), summing to 15 min.", "r²SCAN+U finite-difference Γ-point phonons with their ground state, 3 runs (56 atoms, 16 k-points, spin-polarised): 19 min each on 16 vCPUs (AMD EPYC), summing to 57 min.", "Together these used 19 vCPU-hours."]}}